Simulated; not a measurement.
{"material": "amorphous Ca₃₁Al₂₈Si₂₂Ge₁₉ oxide", "family": "silicate glasses and oxynitrides", "design": {"base": "Si", "second": "Ca", "second_percent": 31, "third": "Ge", "third_percent": 19, "fourth": "Al", "fourth_percent": 28, "nitrogen": 0}, "nominal_atomic_percent": {"Al": 10.98, "Ca": 12.16, "Ge": 7.45, "O": 60.78, "Si": 8.63}, "method": "One cell of this glass, which learned potentials quenched from the melt and DFT then relaxed. One cell's values scatter about the glass's. Springs kept the hot anions from pairing. So fast a quench leaves more disorder than a real glass has, and the composition may really crystallise or unmix. VASP then calculated the cells in r²SCAN+rVV10 at one k-point, without spin. A cell counts as relaxed if no force is over 0.15 eV/Å. A learned potential proposes how the ions follow a strain or a field, and directions in which it slides are pinned. That can leave one cell's modulus a fifth too high. The moduli are Voigt's averages, an upper bound. Neighbours are counted within 1.32 times the cation's usual distance to its three nearest anions, and their means are over the cations. The mean bond length averages each kind of bond's median. The formation energy is from the elements' crystals and molecules, whose runs had their own cutoff and k-meshes, with no correction. The electrons' responses are plain r²SCAN's. The spectrum is of independent electrons on a finer mesh, with the empty bands raised by HSE06's shift. Tauc's line is fitted where α is 30,000 to 200,000 per cm, and no gap is given where it ends well below the cells' lowest transitions. The index is at 633 nm, from ε∞ in a finite field, with that spectrum's dispersion.", "check_against_measurements": {"summary": "Against measurements on dense films and bulk glasses of oxides and oxynitrides, this method's mean error, and its root-mean-square error in a change, were: density 1% low and 5% (45 cases); Young's modulus 18% low and 21% (29 cases); index 1% high and 3% (34 cases); dielectric constant κ 3% low and 37% (76 cases); Tauc gap 13% low and 23% (31 cases, and 1 with no value). Over amorphous materials of all sorts, they were 1% high and 2% for 50 bond lengths, and 1% high and 13% for 53 coordination numbers. No formation energy or thermal conductivity was compared.", "properties": {"density": {"bar": "met", "least_change_taken_as_resolved": "12%"}, "Young's modulus": {"bar": "missed, with an error in a change of 21% (23% among films), against a bar of 11% and 64% for predicting no change", "least_change_taken_as_resolved": "26%"}, "refractive index": {"bar": "missed, with an error in a change of 4.1% among films, against a bar of 3.5% and 19% for predicting no change", "least_change_taken_as_resolved": "7%"}, "dielectric constant κ": {"bar": "missed, with an error in a change of 37% (45% among films), against a bar of 15% and 90% for predicting no change", "least_change_taken_as_resolved": "45%"}, "Tauc gap": {"bar": "missed, with an error in a change of 23%, against a bar of 9% and 39% for predicting no change", "least_change_taken_as_resolved": "26%"}, "mean bond length": {"bar": "missed, with an error in a change of 2.7% among films, against a bar of 2% and 22% for predicting no change", "least_change_taken_as_resolved": "4%"}, "mean coordination number": {"bar": "missed, with an error in a change of 13% (15% among films), against a bar of 10% and 69% for predicting no change", "least_change_taken_as_resolved": "17%"}}}, "atoms_in_the_cell": {"Al": 10, "Ca": 12, "Ge": 7, "O": 59, "Si": 9}, "density_g_per_cm3": 3.173, "youngs_modulus_gpa": 89.868, "mean_coordination": 4.789, "mean_bond_length_angstrom": 1.999, "formation_energy_ev_per_atom": -2.923, "static_dielectric_constant": 7.859, "refractive_index": 1.666, "tauc_gap_ev": 4.956, "bulk_modulus_gpa": 66.444, "shear_modulus_gpa": 35.254, "electronic_dielectric_constant": 2.728, "hse06_gap_between_levels_at_gamma_ev": 5.012, "failures": [], "structure_from_the_learned_potential": {"cubic_cell_side_angstrom": 10.875, "positions_angstrom": {"Al": [[4.008, 5.311, 4.2], [1.313, 3.194, 9.81], [9.266, 9.708, 0.947], [4.702, 10.336, 7.356], [0.834, 2.57, 4.24], [3.568, 2.155, 3.429], [8.007, 4.37, 1.159], [2.605, 10.707, 4.99], [7.25, 8.916, 9.131], [7.422, 3.125, 9.207]], "Ca": [[9.136, 8.137, 4.883], [10.063, 1.043, 9.432], [7.744, 0.25, 7.002], [4.405, 1.351, 10.566], [2.166, 7.796, 6.902], [2.284, 4.189, 7.113], [1.955, 5.524, 1.467], [9.637, 3.452, 6.827], [6.529, 3.342, 3.886], [8.983, 0.777, 3.413], [5.713, 6.619, 7.454], [0.991, 8.9, 2.986]], "Ge": [[10.422, 9.119, 7.957], [6.249, 8.586, 0.869], [1.049, 5.385, 4.303], [0.594, 6.162, 9.615], [4.947, 9.351, 3.579], [1.404, 1.116, 1.459], [1.253, 9.023, 10.595]], "O": [[0.922, 10.172, 4.968], [3.975, 10.577, 8.996], [9.185, 10.318, 5.37], [3.04, 1.763, 1.762], [8.015, 4.668, 8.544], [7.283, 1.468, 5.011], [5.681, 3.202, 9.544], [8.324, 1.985, 8.261], [7.118, 7.546, 5.873], [3.092, 3.228, 9.627], [8.321, 5.681, 0.094], [7.321, 7.155, 8.96], [10.476, 9.666, 10.558], [5.626, 9.731, 1.993], [9.622, 9.341, 2.599], [8.115, 2.951, 0.018], [4.204, 3.607, 4.046], [5.549, 5.563, 5.073], [8.968, 0.578, 0.8], [5.981, 6.945, 1.211], [1.603, 6.02, 8.242], [1.556, 10.231, 1.203], [1.381, 4.002, 3.148], [6.479, 0.85, 10.802], [8.308, 4.217, 5.083], [7.726, 6.415, 3.653], [0.671, 3.98, 5.475], [4.932, 1.144, 3.776], [4.038, 8.055, 8.19], [6.302, 4.441, 1.701], [10.765, 10.86, 7.394], [0.505, 2.972, 8.317], [3.251, 9.729, 3.626], [9.027, 4.422, 2.555], [0.77, 4.686, 10.581], [4.033, 5.675, 2.436], [4.402, 5.201, 10.791], [7.831, 8.932, 0.183], [10.663, 8.11, 6.594], [5.563, 8.845, 10.153], [3.038, 8.756, 10.68], [0.936, 1.774, 10.786], [2.362, 1.578, 4.609], [6.04, 10.007, 4.781], [6.274, 9.652, 7.847], [0.343, 1.492, 2.784], [1.133, 8.888, 8.773], [9.865, 6.585, 9.034], [2.636, 5.772, 5.268], [0.943, 7.273, 0.13], [10.508, 1.644, 5.286], [5.285, 0.922, 6.531], [3.344, 9.916, 6.324], [10.172, 6.019, 4.46], [7.402, 1.973, 2.301], [5.285, 7.663, 3.827], [1.377, 6.759, 3.2], [8.813, 9.571, 8.507], [4.343, 4.943, 8.045]], "Si": [[4.407, 4.213, 9.446], [5.86, 0.753, 5.022], [7.62, 1.508, 0.798], [8.856, 5.195, 3.956], [10.604, 0.087, 5.76], [8.376, 6.008, 9.413], [5.194, 5.545, 1.318], [4.059, 9.006, 9.47], [6.462, 6.834, 4.625]]}}, "structure_relaxed_by_dft": {"cubic_cell_side_angstrom": 10.873, "positions_angstrom": {"Al": [[4.007, 5.298, 4.201], [1.317, 3.187, 9.808], [9.269, 9.707, 0.938], [4.699, 10.353, 7.356], [0.828, 2.572, 4.249], [3.568, 2.153, 3.426], [8.007, 4.374, 1.154], [2.6, 10.705, 4.99], [7.24, 8.921, 9.126], [7.423, 3.125, 9.204]], "Ca": [[9.131, 8.145, 4.897], [10.065, 1.049, 9.426], [7.739, 0.26, 7.003], [4.402, 1.335, 10.566], [2.161, 7.795, 6.896], [2.28, 4.175, 7.116], [1.948, 5.519, 1.475], [9.629, 3.461, 6.827], [6.543, 3.356, 3.889], [8.974, 0.765, 3.42], [5.704, 6.605, 7.441], [0.994, 8.891, 2.994]], "Ge": [[10.42, 9.11, 7.978], [6.247, 8.593, 0.864], [1.051, 5.386, 4.309], [0.596, 6.159, 9.616], [4.949, 9.372, 3.577], [1.392, 1.115, 1.465], [1.262, 9.017, 10.6]], "O": [[0.92, 10.172, 4.97], [3.962, 10.566, 8.995], [9.179, 10.319, 5.383], [3.036, 1.759, 1.764], [8.01, 4.672, 8.539], [7.286, 1.484, 5.012], [5.685, 3.199, 9.548], [8.331, 1.989, 8.259], [7.123, 7.538, 5.873], [3.092, 3.217, 9.627], [8.319, 5.684, 0.09], [7.314, 7.159, 8.945], [10.477, 9.662, 10.542], [5.632, 9.75, 1.989], [9.619, 9.35, 2.6], [8.103, 2.951, 0.021], [4.223, 3.597, 4.038], [5.548, 5.567, 5.063], [8.968, 0.576, 0.789], [5.975, 6.949, 1.198], [1.6, 6.013, 8.235], [1.549, 10.226, 1.211], [1.391, 3.994, 3.155], [6.479, 0.836, 10.788], [8.318, 4.232, 5.084], [7.727, 6.419, 3.642], [0.657, 3.983, 5.48], [4.915, 1.114, 3.777], [4.032, 8.031, 8.189], [6.305, 4.446, 1.703], [10.772, 10.854, 7.405], [0.502, 2.972, 8.315], [3.242, 9.724, 3.629], [9.031, 4.418, 2.55], [0.775, 4.677, 10.58], [4.028, 5.677, 2.441], [4.397, 5.193, 10.79], [7.833, 8.933, 0.176], [10.656, 8.108, 6.599], [5.567, 8.841, 10.14], [3.047, 8.737, 10.689], [0.935, 1.769, 10.78], [2.358, 1.577, 4.601], [6.062, 10.008, 4.784], [6.269, 9.672, 7.847], [0.325, 1.499, 2.79], [1.147, 8.875, 8.776], [9.862, 6.593, 9.033], [2.644, 5.757, 5.274], [0.936, 7.267, 0.142], [10.507, 1.644, 5.299], [5.287, 0.937, 6.53], [3.348, 9.922, 6.324], [10.176, 6.037, 4.446], [7.389, 1.956, 2.304], [5.295, 7.677, 3.814], [1.395, 6.76, 3.205], [8.802, 9.576, 8.506], [4.339, 4.932, 8.037]], "Si": [[4.407, 4.205, 9.445], [5.865, 0.758, 5.022], [7.616, 1.502, 0.795], [8.864, 5.206, 3.947], [10.602, 0.086, 5.772], [8.37, 6.016, 9.405], [5.19, 5.549, 1.32], [4.057, 8.99, 9.467], [6.46, 6.839, 4.614]]}}, "run_times": ["melt and quench on the learned potential PET-MAD-S 1.6 (with VASP's single points, to correct its pressure), 6 runs (97 to 102 atoms): 6,548 to 8,408 s each on 4 vCPUs (AMD EPYC).", "r²SCAN+rVV10 relaxation in VASP, 6 runs (97 to 102 atoms): 420 to 1,210 s each on 16 vCPUs (AMD EPYC, Intel Xeon).", "r²SCAN response to a field in VASP, 4 runs (97 to 102 atoms): 1,508 to 2,286 s each on 16 vCPUs (AMD EPYC).", "r²SCAN+rVV10 force constants in VASP, 4 runs (97 to 102 atoms): 1,281 to 1,905 s each on 16 vCPUs (AMD EPYC).", "r²SCAN+rVV10 elastic constants in VASP, 6 runs (97 to 102 atoms): 1,505 to 2,131 s each on 16 vCPUs (AMD EPYC, Intel Xeon).", "HSE06 levels in VASP, 4 runs (97 to 102 atoms): 187 to 340 s each on 16 vCPUs (AMD EPYC).", "r²SCAN optical spectrum in VASP, 4 runs (97 to 102 atoms): 648 to 772 s each on 16 vCPUs (AMD EPYC, Intel Xeon)."]}